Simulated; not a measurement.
{"formula": "Pd2CuZn", "space_group": "P4/mmm", "property": "optical response and colour of a metal", "method": {"name": "r²SCAN", "program": "dft", "known_error": "In our tests on 21 metals, its reflectance near 633 nm missed the measured one by 4 percentage points in the median, but by 19 to 28 in copper, TiN and AuAl₂, and in an earlier test by 38 in VN."}, "notes": ["The spectrum is that of independent particles, without local fields or spin–orbit coupling. The free electrons' damping isn't calculated, but taken as 0.1 eV. The transitions between bands are smeared by 0.1 eV, and their lifetimes, which would smooth peaks and dips, are left out.", "A reflectance is a flat surface's at normal incidence, and the colour is that of its mirror reflection in daylight. They and ε are means over polarisations. The film is free-standing and has that mean ε, and the sunlight is AM1.5G. The sphere is far smaller than the wavelength, and a value for a range is a mean over photon energy.", "r²SCAN puts the filled d bands of Cu too high, so any transitions from them begin too low, in a true metal by some tenths of an eV.", "The lowest plasmon is taken as the first energy at which ε₁ rises through zero with an ε₂ under 2, or under 5 if that zero is sharp."], "values": {"unscreened_plasma_energy_of_free_electrons_eV": 5.76, "least_unscreened_plasma_energy_over_polarisations_eV": 5.61, "polarisation_of_plasmon_and_onset": "none, as they are those of the mean ε", "lowest_plasmon_eV": null, "interband_onset_eV": null, "reflectance_percent": {"450 nm": 53, "550 nm": 59, "633 nm": 63, "650 nm": 63}, "permittivity_at_633_nm": {"ε1": -8.7, "ε2": 18}, "interband_ε2": {"0.5 eV": 23, "0.75 eV": 28, "1 eV": 31, "1.25 eV": 30, "1.5 eV": 25, "2 eV": 17, "3 eV": 9.9, "5 eV": 5.5}, "plasmonic_quality_−ε1/ε2_at_633_nm": 0.49, "colour_CIELAB": {"L*": 81, "a*": 1, "b*": 5, "C*": 6}, "sunlight_absorbed_by_an_opaque_piece_percent": 36, "daylight_through_a_10_nm_film_percent": 28, "width_of_hyperbolic_range_eV": 0.0, "absorption_of_a_small_sphere_in_water_um2_per_um3": {"400 to 700 nm": 20, "700 to 1350 nm": 5.0}, "mean_interband_ε2_from_800_to_2500_nm": 28}, "structure": {"cell": {"a": 3.006, "c": 5.982}, "sites": [["Pd", "2g", 0, 0, 0.2498], ["Cu", "1c", 0.5, 0.5, 0], ["Zn", "1d", 0.5, 0.5, 0.5]], "relaxed_in": "r²SCAN", "starting_structure": "a calculated one from the Open Quantum Materials Database"}, "ground_state": {"method": "r²SCAN", "program": "dft", "energy_above_hull_meV_per_atom": 15, "magnetic_order": "none"}, "notes_on_the_results": {"notes": ["The free electrons' plasma energy is 5.76 eV (5.8 across c and 5.6 along c). The mean ε₁ first rises through zero at 4.83 eV, but with an ε₂ of 5.3 that is too damped to count as a plasmon. The mean ε has no plasmon up to 24 eV.", "Up to 8 eV, the mean ε₂ of the transitions between bands has a local peak of 32 at 1.1 eV. It is already over 1 at 0.3 eV, the lowest energy that is looked at, so no onset is given.", "The absorption of a small sphere of it in water has no strong, clear peak between 0.5 and 5 eV, but rises to 68 μm² per μm³ by 5 eV. The sphere's plasmon needs ε₁ near −3.5 and a small ε₂.", "From 4.63 eV to 5.16 eV, ε₁ is negative for one polarisation and positive for another, and that is the widest of several such stretches. But to count as hyperbolic it has to be larger in size than ε₂ in both, and no such range is 0.05 eV wide. Within that stretch it comes nearest at 4.92 eV, where ε is 0.74 + 5.6i across c and −0.93 + 4.8i along c.", "The remaining notes are on the crystal's structure and ground state.", "The crystal lies 15 meV per atom above another structure of this formula, one from the Materials Project in space group Fm-3m."]}, "run_times": {"this_property": ["r²SCAN single point with independent-particle optics (4 atoms, 980 k-points, 245-point k-mesh for the optics, 63 bands, k·p interpolation between the k-points): 37 s on 4 vCPUs (Intel Xeon)."]}}